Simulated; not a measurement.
{"formula": "Hg2Ta2O7", "space_group": "Fd-3m", "property": "electric field gradients and quadrupole couplings", "method": {"name": "r²SCAN", "program": "dft", "known_error": "These runs use's own PAW data, which differ from the ground state's."}, "notes": ["The gradients are for atoms at rest. Vzz is the tensor's principal value of largest size. A coupling is the size of eQVzz/h, for the isotope's tabulated quadrupole moment Q (Stone, IAEA, INDC(NDS)-0833, 2021). A site's number counts its element's sites in the structure's order.", "Spin–orbit coupling is left out, which can move the gradients at and beside Hg and Ta. In our tests it moved some heavy elements' by next to nothing, and Bi's in Bi₂Se₃ by over half.", "We haven't compared a gradient at Hg with measurement, so the known error doesn't cover it."], "structure": {"origin_choice": 2, "cell": {"a": 10.482}, "sites": [["Hg", "16c", 0, 0, 0], ["Ta", "16d", 0.5, 0.5, 0.5], ["O", "8a", 0.125, 0.125, 0.125], ["O", "48f", 0.4353, 0.125, 0.125]], "relaxed_in": "r²SCAN", "starting_structure": "a calculated one from the Open Quantum Materials Database"}, "values": {"sites": {"Hg": {"Vzz_1e21_V_per_m2": -24.9, "asymmetry": 0.0, "Vzz_axis": "along ⟨111⟩ (towards a neighbouring O)", "isotope": "201Hg", "quadrupole_coupling_size_MHz": 233, "highest_NQR_line_MHz": 116}, "Ta": {"Vzz_1e21_V_per_m2": 1.76, "asymmetry": 0.0, "isotope": "181Ta", "quadrupole_coupling_size_MHz": 135, "highest_NQR_line_MHz": 28.8}, "O1": {"Vzz_1e21_V_per_m2": 0.0}, "O2": {"Vzz_1e21_V_per_m2": -0.52, "asymmetry": 0.63, "isotope": "17O", "quadrupole_coupling_size_MHz": 0.321, "highest_NQR_line_MHz": 0.09}}}, "ground_state": {"method": "r²SCAN", "program": "dft", "energy_above_hull_meV_per_atom": 0, "magnetic_order": "none"}, "notes_on_the_results": {"notes": ["Among the atoms of Hg, Vzz lies along 4 different directions.", "The remaining notes are on the crystal's structure and ground state.", "At its size, the gap in r²SCAN is typically 20 to 40% too narrow, by our tests, and can be under half the real one."]}, "run_times": {"this_property": ["r²SCAN single point with electric field gradients (22 atoms, 5×5×5 k-mesh): 28 s on 4 vCPUs (Intel Xeon)."]}}